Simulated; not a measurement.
{"formula": "Gd(NO3)(OH)2", "space_group": "P2_1", "property": "relaxed structure and ground state", "method": {"name": "BEEF-vdW", "program": "VASP 6.6.1", "in_general": "The crystal is relaxed with density functional theory in VASP, a plane-wave PAW code, using BEEF-vdW, a nonlocal van der Waals functional that was trained on molecules, solids and surfaces, with spin. DFT starts from a learned potential's guess (PET-MAD or PET-OMat) where that lies near the starting structure, and from the starting structure too where the guess goes far. A few collinear magnetic orders are tried wherever a moment survives, and the relaxation keeps the starting symmetry unless such an order lowers it. All this is at 0 K, for perfectly ordered crystals, without zero-point energy, spin–orbit coupling or a Hubbard U. VASP gives the energies, forces and stresses, and our own optimiser moves the atoms and the cell, with the stress corrected for the finite cutoff."}, "values": {"volume_Å3_per_atom": 10.98, "density_g_per_cm3": 4.26, "formation_energy_eV_per_atom": -1.467, "band_gap_eV": 2.89, "least_direct_gap_eV": 2.89, "magnetic_order": "antiferromagnetic", "net_spin_moment_μB_per_formula_unit": 0.0, "largest_atomic_spin_moment_μB": 6.87}, "structure": {"cell": {"a": 6.522, "b": 3.788, "c": 8.039, "beta": 95.75}, "sites": [["Gd", "2a", 0.239, 0, 0.4132], ["N", "2a", 0.2769, 0.3442, 0.0828], ["H", "2a", 0.0815, 1.0071, 0.7468], ["H", "2a", 0.3396, 0.4871, 0.6858], ["O", "2a", 0.0146, 0.0102, 0.6341], ["O", "2a", 0.1523, 0.0935, 0.1027], ["O", "2a", 0.3067, 0.4577, 0.9451], ["O", "2a", 0.3735, 0.4718, 0.2184], ["O", "2a", 0.3777, 0.4918, 0.5731]], "relaxed_in": "BEEF-vdW", "starting_structure": "a measured one from the Crystallography Open Database", "before_relaxation": {"space_group": "P2_1", "cell": {"a": 6.355, "b": 3.723, "c": 7.749, "beta": 96.92}, "sites": [["Gd", "2a", 0.2369, 0, 0.4086], ["N", "2a", 0.2769, 0.3697, 0.0728], ["H", "2a", 0.0838, 0.9987, 0.7533], ["H", "2a", 0.3261, 0.4976, 0.6797], ["O", "2a", 0.02, 0.0097, 0.6403], ["O", "2a", 0.1529, 0.1111, 0.0842], ["O", "2a", 0.3104, 0.5017, 0.9319], ["O", "2a", 0.371, 0.4787, 0.2138], ["O", "2a", 0.3785, 0.5037, 0.5749]]}}, "measured": ["Measured at an unlisted temperature: a = 6.355 Å, b = 3.723 Å, c = 7.749 Å and β = 96.92° (Song et al., Chemistry of Materials, 2017; COD 4002700). The relaxed volume is 8.6% larger. In the measured cell, the relaxed fractional coordinates put every atom within 0.17 Å of its measured place."], "notes_on_the_results": {"notes": ["Relaxed Gd(NO₃)(OH)₂: space group P2_1, 18 atoms in the primitive cell, 10.98 Å³ per atom, 4.26 g/cm³", "Neighbours: Gd has 9 O at 2.39 to 2.74 Å. N has 3 O (1 at 1.22, 1 at 1.27 and 1 at 1.30 Å). H1 has 1 O at 0.97 Å, and faces 1 O at 2.67 Å (O–H···O 136°). H2 has 1 O at 0.96 Å, and faces 1 O at 2.12 Å (O–H···O 171°). O1 and O5 have 1 H at 0.96 to 0.97 Å and 3 Gd at 2.39 to 2.55 Å. O2 has 1 N at 1.27 Å and 1 Gd at 2.53 Å. O3 has 1 N at 1.22 Å. O4 has 1 N at 1.30 Å and 2 Gd at 2.59 and 2.74 Å. The shortest Gd–N distance is 2.99 Å and Gd–Gd 3.79 Å.", "The strongest bonds, judged by their lengths, form layers, and the shortest contact between those is H–O at 2.12 Å. Between atoms other than H it is O–O at 3.02 Å.", "DFT ends in this structure both from the starting structure and from a learned potential's guess.", "Formation energy: −1.467 eV per atom, from hcp Gd (space group P6_3/mmc, antiferromagnetic in BEEF-vdW, unlike the real metal), N₂ molecules, H₂ molecules and O₂ molecules.", "Magnetism: undecided, since the lowest states are too close to rank with confidence. One has a net moment of 7.0 μB per formula unit, and the results here are for another, which is antiferromagnetic, with no net moment. Spins are parallel out to 3.79 Å, and opposed in all of the Gd–Gd pairs at 4.02 Å. The spins form alternating (100) layers, 3.1 to 3.4 Å apart. The moments within atomic spheres, whose radii are about 0.4 of each atom's shortest bond and so grow with it, are Gd ±6.87 μB.", "No state is clearly lower than this one, of those found from ten collinear starts. On the structure relaxed from parallel spins, rougher runs with fewer k-points give the states these energies in meV per Gd, by the share of Gd–Gd pairs that are opposed: all at 3.79 Å, half at 4.02 Å, all at 6.52 Å and half at 7.30 Å, −2.8; none at 3.79 Å, half at 4.02 Å, all at 6.52 Å and none at 7.30 Å, −2.6; none at 3.79 Å, half at 4.02 Å, all at 6.52 Å and all at 7.30 Å, −2.4; all at 3.79 Å, half at 4.02 Å, none at 6.52 Å and half at 7.30 Å, −1.8; this order (none at 3.79 Å, all at 4.02 Å, none at 6.52 Å and all at 7.30 Å), −0.4; parallel, 0. With each relaxed and with the full k-points, this state lies 0.4 meV per Gd below parallel spins. The list leaves out further states, from −1.4 up.", "Band gap (BEEF-vdW): 2.89 eV, direct, at the zone-boundary point k = (0.5, 0.5, 0). Here k is in the reciprocal axes of the conventional cell."]}, "run_times": {"this_calculation": ["VASP, BEEF-vdW single point, 16 runs (spin-polarised): from 29 s (18 atoms, 24 k-points, light settings) to 9.1 min (36 atoms, 50 k-points) on 32 vCPUs, summing to 41 min.", "The learned potential PET-OMat, finite-difference Hessian to precondition DFT's relaxation, 7 runs: from 12 s (18 atoms) to 25 s (36 atoms) on 4 vCPUs (AMD EPYC), summing to 1.9 min.", "VASP, BEEF-vdW relaxation, 7 runs (spin-polarised): from 6.5 min (18 atoms, 24 k-points, 5 steps) to 59 min (36 atoms, 60 k-points, 3 steps) on 32 vCPUs, summing to 2.1 h.", "VASP, BEEF-vdW single point with band energies (18 atoms, 120 k-points, bands at 215 k-points, spin-polarised): 5.8 min on 32 vCPUs (Intel Xeon).", "Together these used 93 vCPU-hours."]}}